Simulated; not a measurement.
{"formula": "La6Ti2O5S8", "space_group": "P2_1/m", "property": "large polarons", "method": {"name": "r²SCAN, by Fröhlich's model and Feynman's solution of it, from the band masses, the Born charges and the vibrations at Γ", "program": "dft", "known_error": "In our tests on six simple semiconductors and halides, the electrons' coupling lay within 20% of the value that follows from measurements in five (listed by Devreese, arXiv:cond-mat/0004497) and was half of it in CuCl (whose measured phonon we took from memory), and holes, edges of d or f bands and compounds of Pb, Bi or Po weren't tested."}, "notes": ["The remaining notes are on the crystal's structure and ground state.", "The gap in r²SCAN is typically 20 to 30% too narrow, by our tests."], "caution": "Some of these results are doubtful; see the notes after them.", "values": {"electron_frohlich_coupling": null, "electron_polaron_binding_meV": null, "electron_polaron_mass_m_e": null, "hole_frohlich_coupling": null, "hole_polaron_binding_meV": null, "hole_polaron_mass_m_e": null, "mean_longitudinal_polar_phonon_meV": null}, "structure": {"cell": {"a": 12.765, "b": 4.011, "c": 16.493, "beta": 97.1}, "sites": [["La", "2e", 0, 0.25, 0.1198], ["La", "2e", 0.0679, 0.25, 0.3828], ["La", "2e", 0.3958, 0.25, 0.3735], ["La", "2e", 0.6146, 0.25, 0.1026], ["La", "2e", 0.6804, 0.25, 0.8516], ["La", "2e", 0.7297, 0.25, 0.3975], ["Ti", "2e", 0.156, 0.25, 0.732], ["Ti", "2e", 0.442, 0.25, 0.7268], ["O", "2e", 0.2886, 0.25, 0.6927], ["O", "2e", 0.4541, 0.25, 0.8387], ["O", "2e", 0.5666, 0.25, 0.2817], ["O", "2e", 0.5836, 0.25, 0.7136], ["O", "2e", 0.8475, 0.25, 0.283], ["S", "2e", 0.0878, 0.25, 0.5681], ["S", "2e", 0.1969, 0.25, 0.8725], ["S", "2e", 0.2252, 0.25, 0.2312], ["S", "2e", 0.392, 0.25, 0.0348], ["S", "2e", 0.4308, 0.25, 0.5618], ["S", "2e", 0.7642, 0.25, 0.5761], ["S", "2e", 0.8872, 0.25, 0.9541], ["S", "2e", 0.9723, 0.25, 0.7452]], "relaxed_in": "r²SCAN", "starting_structure": "a calculated one from the Materials Project"}, "ground_state": {"method": "r²SCAN", "program": "dft", "energy_above_hull_meV_per_atom": 3, "magnetic_order": "none"}, "notes_on_the_results": {"notes": ["A vibration at Γ is imaginary, at 292i cm⁻¹, so the crystal would distort. That vibration's kinetic energy is 65% Ti and 32% O. The model can't be solved with that vibration. ε∞, which doesn't depend on the vibrations, is 6.63."]}, "run_times": {"this_property": ["r²SCAN DFPT Γ-point phonons, permittivity and Born charges with their ground state (42 atoms, 24 k-points, further k-points of its own for the field's response): 5.0 min on 16 vCPUs (AMD EPYC).", "r²SCAN single point with band energies (42 atoms, 12 k-points, bands at 105 k-points): 86 s on 16 vCPUs (AMD EPYC).", "Together these used 1.7 vCPU-hours."]}}